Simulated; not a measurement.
{"formula": "Ca2Fe2O5", "space_group": "Pnma", "property": "relaxed structure and ground state", "method": {"name": "PBE", "program": "dft", "in_general": "The crystal is relaxed with density functional theory in a plane-wave PAW code, using PBE, a GGA functional, with spin. DFT starts from a learned potential's guess (PET-MAD or PET-OMat) where that lies near the starting structure, and from the starting structure too where the guess goes far. A few collinear magnetic orders are tried wherever a moment survives, and the relaxation keeps the starting symmetry unless such an order lowers it. All this is at 0 K, for perfectly ordered crystals, without zero-point energy, spin–orbit coupling, a Hubbard U or long-range dispersion forces."}, "values": {"volume_Å3_per_atom": 12.58, "density_g_per_cm3": 3.99, "formation_energy_eV_per_atom": -2.08, "band_gap_eV": 0.32, "least_direct_gap_eV": 0.39, "magnetic_order": "antiferromagnetic", "net_spin_moment_μB_per_formula_unit": 0.0, "largest_atomic_spin_moment_μB": 3.49}, "structure": {"cell": {"a": 5.481, "b": 14.816, "c": 5.579}, "sites": [["Ca", "8d", 0.0338, 0.1099, 0.4822], ["Fe", "4a", 0, 0, 0], ["Fe", "4c", 0.0528, 0.25, 0.9388], ["O", "4c", 0.3932, 0.25, 0.8669], ["O", "8d", 0.0285, 0.6408, 0.9229], ["O", "8d", 0.2217, 0.5187, 0.2773]], "relaxed_in": "PBE", "starting_structure": "a measured one from the Crystallography Open Database", "before_relaxation": {"space_group": "Pnma", "cell": {"a": 5.425, "b": 14.784, "c": 5.593}, "sites": [["Ca", "8d", 0.0184, 0.1079, 0.4769], ["Fe", "4a", 0, 0, 0], ["Fe", "4c", 0.0538, 0.25, 0.9346], ["O", "4c", 0.4035, 0.25, 0.8797], ["O", "8d", 0.0267, 0.641, 0.9226], ["O", "8d", 0.2371, 0.5162, 0.2625]]}}, "measured": ["Measured at 300 K: a = 5.425 Å, b = 14.784 Å and c = 5.593 Å (Kagomiya et al., Physical Chemistry Chemical Physics, 2017; COD 7229416). The relaxed volume is 1.0% larger. In the measured cell, the relaxed fractional coordinates put every atom within 0.13 Å of its measured place."], "notes_on_the_results": {"notes": ["Relaxed Ca₂Fe₂O₅: space group Pnma, 36 atoms in the primitive cell, 12.58 Å³ per atom, 3.99 g/cm³", "Neighbours: Ca has 6 O at 2.33 to 2.52 Å [1 more O at 2.94 Å]. Fe1 has 6 O (4 at 1.99 and 2 at 2.14 Å) [FeO₆ octahedron]. Fe2 has 4 O (2 at 1.85, 1 at 1.91 and 1 at 1.92 Å) [FeO₄ tetrahedron, angles 105 to 122°]. O1 has 2 Fe at 1.91 and 1.92 Å (129° apart) and 2 Ca at 2.37 Å. O2 has 2 Fe at 1.85 and 2.14 Å and 2 Ca at 2.33 and 2.46 Å. O3 has 2 Fe at 1.99 Å (160° apart) and 3 Ca (1 at 2.36, 1 at 2.45 and 1 at 2.52 Å). The shortest Ca–Fe distance is 3.03 Å, Ca–Ca 3.28 Å and Fe–Fe 3.46 Å.", "Formation energy: −2.080 eV per atom, from fcc Ca (space group Fm-3m), ferromagnetic bcc Fe (space group Im-3m) and O₂ molecules.", "Magnetism: antiferromagnetic, with no net moment. Spins are opposed in all of the Fe2–Fe2 pairs at 3.46 Å and in all of the Fe1–Fe2 pairs at 3.73 Å. The spins form alternating (120) layers, 2.2 Å apart. The pairs that O bridges at over 140° are Fe–O–Fe at 3.91 Å (160°), all opposed. The moments within atomic spheres, whose radii are about 0.4 of each atom's shortest bond and so grow with it, are Fe1 ±3.49, Fe2 ±3.26, O2 ±0.12 μB.", "This is the lowest state found from 45 collinear starts. On one structure close to the final one, rougher runs with fewer k-points give the states these energies in meV per Fe, by the share of pairs that are opposed: this order (all of Fe2–Fe2 at 3.46 Å, all of Fe1–Fe2 at 3.73 Å and all of Fe1–Fe1 at 3.91 Å), −324; all of Fe2–Fe2 at 3.46 Å, half of Fe1–Fe2 at 3.73 Å and none of Fe1–Fe1 at 3.91 Å, −201; all of Fe2–Fe2 at 3.46 Å, none of Fe1–Fe2 at 3.73 Å and all of Fe1–Fe1 at 3.91 Å, −171; parallel, 0. With each relaxed and with the full k-points, this state lies 258 meV per Fe below parallel spins. The list leaves out further states, from −159 up. In the list, the states at −201 and 0 are metals.", "Band gap (PBE): 0.32 eV, indirect, from the zone-boundary point k = (0, 0, 0.5) to the zone-boundary point k = (0.5, 0, 0). The least direct gap is 0.39 eV, at the zone-boundary point k = (0, 0, 0.5). Here k is in the reciprocal axes of the conventional cell."]}, "run_times": {"this_calculation": ["The learned potential PET-OMat, first guess at the structure, which DFT may not use (36 atoms): 10 s on 4 vCPUs (AMD EPYC).", "PBE single point, 3 runs (36 atoms): from 14 s (50 k-points, light settings) to 76 s (18 k-points, spin-polarised) on 4 vCPUs, summing to 2.0 min.", "PBE single point, 50 runs (spin-polarised): from 11 s (36 atoms, 40 k-points, light settings) to 5.8 min (72 atoms, 24 k-points, light settings) on 16 vCPUs, summing to 45 min.", "PBE relaxation, 4 runs (36 atoms, 100 k-points, spin-polarised): from 3.0 min (8 steps) to 21 min (15 steps) on 16 vCPUs (AMD EPYC), summing to 34 min.", "PBE single point with band energies, 2 runs (36 atoms, 100 k-points, spin-polarised): 64 s (bands at 27 k-points) and 99 s (bands at 120 k-points) on 16 vCPUs (AMD EPYC).", "Together these used 22 vCPU-hours."]}}